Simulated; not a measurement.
{"formula": "C3H6P2O3", "space_group": "Pmn2_1", "property": "relaxed structure and formation energy", "method": {"name": "r²SCAN+rVV10", "program": "dft", "known_error": "On molecular and organic crystals with hydrogen in our tests, none with a Hubbard U, it put 14 formation energies 0.1 eV per atom below their measured enthalpies, and made volumes 5% too small, on average. Its competing phases and elements may have used any of our builds. Put on one zero, their energies agreed within 0.13 meV per atom in nine of ten, but about one magnetic run in fifty ended in another state."}, "notes": ["The hull is built from a list of measured and predicted phases of these elements, in the same method. Most of those were relaxed by a learned potential and then loosely by DFT, which in a few left the potential's cell as it was.", "The formation energy leaves out zero-point energy, which matters with so much hydrogen.", "The cohesive energy is relative to free atoms, and not to free molecules.", "An organic compound can lie far above the hull and still keep, since its bonds change only over high barriers.", "A label such as C1 counts that element's sites, in the structure's order.", "The formation energy is relative to graphite, H₂ molecules, black P (measured enthalpies usually start from red P or else from white P, which lies higher) and O₂ molecules.", "Our list of phases has no other structure of this formula, so none was compared.", "In a crystal of molecules, the gap in r²SCAN+rVV10 was typically 35 to 45% narrower than by G₀W₀ in our tests."], "values": {"formation_energy_eV_per_atom": -0.48, "energy_above_hull_meV_per_atom": 326, "cohesive_energy_eV_per_atom": 4.25, "band_gap_eV": 5.07, "gap_is_direct": false, "least_direct_gap_eV": 5.12, "density_g_per_cm3": 1.71, "volume_Å3_per_atom": 10.55, "magnetic_order": "none", "dimensions_of_bonding": 0, "is_polar": true, "nearest_neighbours_Å": {"C–H": 1.09, "C–O": 1.45, "P–O": 1.63, "C–P": 1.85}, "neighbours": {"C1 and C2": "2 H at 1.09 Å (108 to 109° apart), 1 O at 1.45 to 1.46 Å and 1 P at 1.85 Å (O–C–P 115°)", "H1, H2 and H3": "1 C at 1.09 Å", "P1": "3 O at 1.63 Å", "P2": "3 C at 1.85 Å", "O1 and O2": "1 C at 1.45 to 1.46 Å and 1 P at 1.63 Å (C–O–P 121 to 122°)"}, "lowest_mixture_of_other_formulas": [{"formula": "C4H12P2O3", "space_group": "C2/c", "share_of_atoms": 0.682, "formation_energy_eV_per_atom": -0.635, "structure_is_from": "OQMD"}, {"formula": "HPO3", "space_group": "Pbcm", "share_of_atoms": 0.195, "formation_energy_eV_per_atom": -1.918, "structure_is_from": "our own calculations"}, {"formula": "C", "share_of_atoms": 0.084}, {"formula": "P", "share_of_atoms": 0.039}], "energy_above_that_mixture_meV_per_atom": 326}, "measured": ["Measured at 173 K: a = 8.389 Å, b = 5.780 Å and c = 6.420 Å (Thirupathi et al., Inorganic chemistry, 2007; COD 4338983). The relaxed volume is 5.1% smaller. In the measured cell, the relaxed fractional coordinates put every atom but H within 0.06 Å of its measured place, and every H within 0.23 Å. A measured place of H is often rough, above all where it was found with X-rays, which hardly see H and put it too near the atom that it is bonded to.", "Measured: volume 11.12 Å³/atom (173 K, diffraction)."], "structure": {"cell": {"a": 8.258, "b": 5.699, "c": 6.276}, "sites": [["C", "2a", 0, 0.011, 0], ["C", "4b", 0.1682, 0.3865, 0.1708], ["H", "4b", 0.1074, 0.9419, 0.9203], ["H", "4b", 0.1752, 0.5739, 0.2042], ["H", "4b", 0.2176, 0.668, 0.5976], ["P", "2a", 0, 0.0935, 0.423], ["P", "2a", 0, 0.3346, 0.9816], ["O", "2a", 0, 0.9195, 0.217], ["O", "4b", 0.1533, 0.2636, 0.3727]], "relaxed_in": "r²SCAN+rVV10", "before_relaxation": {"source": "a measured one from the Crystallography Open Database", "space_group": "Pmn2_1", "cell": {"a": 8.389, "b": 5.78, "c": 6.42}, "sites": [["C", "2a", 0, 0.0111, 0], ["C", "4b", 0.1646, 0.381, 0.1649], ["H", "4b", 0.094, 0.95, 0.9277], ["H", "4b", 0.173, 0.539, 0.1867], ["H", "4b", 0.238, 0.663, 0.6147], ["P", "2a", 0, 0.0945, 0.412], ["P", "2a", 0, 0.3303, 0.9815], ["O", "2a", 0, 0.9243, 0.2123], ["O", "4b", 0.1492, 0.2595, 0.3621]]}}, "notes_on_the_results": {"notes": ["DFT reaches this structure both by itself and after a learned potential has taken the relaxation's first steps. No distortion of lower symmetry was looked for, except any that an order of spins or orbitals brings, so the crystal may be unstable against one.", "Its volume ends 5% smaller than in the measured structure from which it began. The calculation leaves out thermal and zero-point expansion.", "The strongest bonds, judged by their lengths, form separate C₃H₆P₂O₃ groups, and the shortest contact between those is H–O at 2.32 Å. Between atoms other than H it is C–O at 3.11 Å.", "No moments survive from a start with parallel spins.", "The band gap is indirect, from the zone-boundary point k = (0.5, 0.5, 0.5) to a point near k = (0.33, 0.5, 0). The least direct gap lies at the zone-boundary point k = (0.5, 0, 0.5). Here k is in the reciprocal axes of the conventional cell."]}, "run_times": {"relaxation_and_ground_state": ["r²SCAN+rVV10 single point, 2 runs (28 atoms, 36 k-points, spin-polarised): 10 s each on 16 vCPUs (Intel Xeon).", "r²SCAN+rVV10 relaxation, 3 runs (28 atoms): from 19 s (24 k-points, 10 steps) to 24 s (144 k-points, 2 steps) on 16 vCPUs (Intel Xeon), summing to 63 s.", "r²SCAN+rVV10 single point with band energies, 3 runs (28 atoms, 36 k-points): from 13 s (bands at 49 k-points) to 18 s (bands at 73 k-points) on 16 vCPUs (Intel Xeon), summing to 46 s.", "Together these used 34 vCPU-minutes."]}}